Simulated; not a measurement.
{"formula": "YPdAuSi2", "space_group": "I-4m2", "property": "orbital make-up of the electronic states", "method": {"name": "r²SCAN, with Löwdin's projections of the states", "program": "our DFT code", "known_error": "In our tests on 61 crystals, our DFT code and VASP agreed within 0.05 eV on a centre and 1 point on a share nine times in ten, but another choice of orbitals often changes a share by 10 to 60% of itself, and typically moves a centre by 0.1 eV, or by 0.3 for an early metal's d and 0.7 for a metal's p."}, "notes": ["Our DFT code projects the states on free atoms' orbitals, made orthogonal by Löwdin's method, and our own script averages over energy, so counts and shares are approximate.", "A shell's centre is the mean energy of the middle 80% of its filled states, over all its element's atoms, and its marks are the means around their 10% and 90% points. Its count includes its share of the bonds, so a formally empty shell has one too.", "Energies are from the Fermi level, and states are counted down to −12 eV, or −17 for Y 4d and Si 3p. A shell may have gaps between its marks, so its centre is a mean and needn't be a level. Weight in a distant band can pull a mark far out, and the centre too.", "Densities of states are of both spins, and are converged to about 5%, except beside narrow peaks and in dips. Those at the Fermi level are averaged over about 0.1 eV, so beside a steep edge they take in its tail.", "The rest of the states lies in shells that aren't named, such as most elements' outer s, or in no orbital, as between the atoms. Most metals' empty p shells aren't projected on, so their neighbours' counts and shares take in part of that weight.", "The d shell of Y is wide enough to take in part of the neighbours' states, so its weight in the filled states and at the Fermi level can be too high.", "These states are calculated without spin–orbit coupling, which would split Au 5d."], "structure": {"cell": {"a": 4.162, "c": 10.147}, "sites": [["Y", "2a", 0, 0, 0], ["Pd", "2c", 0, 0.5, 0.25], ["Au", "2d", 0, 0.5, 0.75], ["Si", "4e", 0, 0, 0.3868]], "relaxed_in": "r²SCAN", "starting_structure": "a calculated one from the Open Quantum Materials Database"}, "values": {"filled_shells": {"Y 4d": {"electrons_per_atom": 2.1, "centre_eV": -2.78, "lower_mark_eV": -8.2, "upper_mark_eV": -0.4}, "Pd 4d": {"electrons_per_atom": 9.3, "centre_eV": -3.72, "lower_mark_eV": -5.7, "upper_mark_eV": -1.6}, "Au 5d": {"electrons_per_atom": 9.5, "centre_eV": -5.88, "lower_mark_eV": -7.2, "upper_mark_eV": -3.4}, "Si 3p": {"electrons_per_atom": 3.1, "centre_eV": -3.99, "lower_mark_eV": -7.5, "upper_mark_eV": -0.9}}, "states_at_the_fermi_level_per_eV_per_atom": 0.29, "mean_states_per_eV_per_atom_in_ranges_from_the_fermi_level": {"−1.5 to 0 eV": 0.5, "−0.3 to 0 eV": 0.32, "0 to 0.3 eV": 0.28, "0 to 1.5 eV": 0.25}, "shares_at_the_fermi_level_percent": {"Si 3p": 33, "Y 4d": 31, "Pd 4d": 15, "Au 5d": 7, "the rest": 14}, "states_at_the_fermi_level_per_eV_per_atom_of_its_element": {"Y 4d": 0.46, "Pd 4d": 0.21, "Au 5d": 0.098, "Si 3p": 0.24}}, "ground_state": {"method": "r²SCAN", "program": "our DFT code", "energy_above_hull_meV_per_atom": 0, "magnetic_order": "none"}, "notes_on_the_results": {"notes": ["Within 1.5 eV of the Fermi level the density of states, per eV and atom and averaged over about 0.1 eV, is highest (0.73) at −1.05 eV. It stays above half of that from −2.53 to −0.38 eV, which reaches beyond those 1.5 eV. Within 1.5 eV of the Fermi level it is lowest (0.19) at +1.00 eV."]}, "run_times": {"this_property": ["Our DFT code, r²SCAN single point with density of states (5 atoms, 9×9×9 k-mesh, 17×17×17 k-mesh for the density of states): 48 s on 4 vCPUs (AMD EPYC)."]}}